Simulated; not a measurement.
{"material": "Pbcn Mo₂C(010) on Pm-3m NdZn(110)", "family": "joints between two conductors", "design": {"substrate": "NdZn", "film": "Mo2C", "fit": 1}, "method": "One abrupt interface between two stoichiometric slabs in vacuum, at 0 K, with the film strained to the substrate. Indices are on the axes of each space group's standard setting. Each crystal was relaxed beforehand in r²SCAN+rVV10 in VASP. The learned potential PET-MAD ranked its faces and endings, and with D3 chose the arrangement, and but for magnetic metals and some other magnets set the film's thinning and inner displacements and each slab's far face, which DFT holds as they are. r²SCAN+rVV10 in our DFT code (PAW, 480 eV, dipole correction) relaxed up to 6 Å on each side of the interface, and the same atoms of each slab alone, for up to three pairs of endings. The values are those of the pair with the highest work of separation less the cost of its two cuts, which is the potential's less what the bare slabs gain in DFT.", "check_against_measurements": {"summary": "The works were compared with published values for 30 pairs. The 6 pairs of solid elements, whose values rest on estimated surface energies, were 0.27 J/m² off (root mean square), but the 24 of a metal on a carbide, nitride or boride, mostly measured as liquid drops and then raised by 28% (the median by which the solid metals' calculated surface energies exceed their liquids' measured surface tensions), were 1.3 J/m² too high on average, and their differences hardly beat predicting none (1.15 against 1.26 J/m²). The work functions of 41 faces, nearly all of elements, were 0.31 eV off, and 0.11 eV too low on average. Works between other compounds, and the distance, are unchecked. About a fifth of the library was added after this comparison: most of its magnets, ordered alloys and semimetals, every crystal of over 24 atoms, and those with Pr, Nd or a noble gas.", "properties": {"work of separation": {"bar": "missed, with an error in a change of 1.18 J/m², against a bar of 0.45 and 1.44 for predicting no change", "least_change_taken_as_resolved": "1.45 J/m²"}, "contact potential": {"bar": "missed, with an error in a change of 0.41 eV, against a bar of 0.30 and 0.82 for predicting no change", "least_change_taken_as_resolved": "0.45 eV"}}}, "warnings": ["The 4f electrons of Nd are held in the core, as for a trivalent atom, by pslibrary's PAW files with an added f projector that was set by agreement with VASP.", "Nothing tests how far the two crystals would react in time, or whether this interface could be grown. Other faces, endings or oxygen contents can give very different values."], "substrate": {"formula": "NdZn", "space_group": "Pm-3m", "lattice_lengths_A": [3.652, 3.652, 3.652], "face": "(110)", "cells_in_the_ending": 1, "outer_planes_before_relaxing": "NdZn, NdZn at 2.6 Å", "on_the_relaxed_bare_face": "each element's outermost atom lies at a depth of 0.0 Å for Nd and 0.1 Å for Zn", "bare_work_function_eV": 3.39}, "film": {"formula": "Mo2C", "space_group": "Pbcn", "lattice_lengths_A": [4.721, 6.046, 5.207], "face": "(010)", "cells_in_the_ending": 1, "outer_planes_before_relaxing": "Mo₂C, Mo₂C at 1.5 Å", "on_the_relaxed_bare_face": "each element's outermost atom lies at a depth of 0.0 Å for C and 0.2 Å for Mo", "note": "The lattice lengths are the unstrained crystal's, and the bare levels the strained film's.", "bare_work_function_eV": 4.35}, "fit": "3 cells of Mo₂C(010) on 4 of NdZn(110), with [001] along [1-10], in 75.4 Å² and 112 atoms; the film is strained by +3.1% and −0.8% in the plane and −1.2% along its normal", "values": {"work_of_separation_J_per_m2": 3.56, "shortest_distance_across_A": 2.42, "contact_potential_eV": 0.97}, "standard_errors": {"work_of_separation_J_per_m2": 0.09, "contact_potential_eV": 0.09, "shortest_distance_across_A": 0.01}, "definitions": {"work_of_separation_J_per_m2": "The energy to part the interface into two relaxed slabs, with the film still strained.", "shortest_distance_across_A": "The shortest distance between an atom of the substrate and one of the film.", "contact_potential_eV": "The film's work function less the substrate's, on the bare faces that join.", "standard_errors": "Rough allowances for tied endings, a field in a slab, charge in r²SCAN's bands or a semimetal's gap on the k-mesh. They aren't statistical, and leave out the method's own error."}, "search": ["the learned potential PET-MAD, with D3's dispersion, relaxed 32 placings of 2 pairs of endings, and has a work of separation of 3.41 J/m² for this one", "NdZn ends, before relaxing and in one cell of its face, in NdZn, NdZn at 2.6 Å", "Mo₂C ends, before relaxing and in one cell of its face, in Mo₂C, Mo₂C at 1.5 Å", "the potential has no spin, and was given La in place of Nd"], "other_endings": ["in the same DFT with Mo₂C ending in another arrangement of the same planes, which ranks 0.17 J/m² behind: contact potential +0.78 eV and work of separation 3.38 J/m², with a bare work function of 4.17 eV for Mo₂C and C–Nd nearest across (its joined cell's furthest atom, of Nd, moved 0.68 Å)", "another pair of endings ties with the first, in this ranking or in the potential's alone, so its values could have come first"], "bonding": "shortest distance across 2.42 Å (C–Nd, the film's atom first); contacts within 1.17 times their covalent radii and 0.7 Å of both atoms' shortest: C–Nd 6.6 per nm² at 2.42–3.09 Å, Mo–Zn 10.6 per nm² at 2.61–3.05 Å, Mo–Nd 5.3 per nm² at 2.97–3.08 Å", "structure": {"cell_A": [[0.0, 5.165, 0.0], [-14.608, 0.0, 0.0], [0.0, 0.0, 38.4]], "symbols": "Nd Zn Nd Zn Nd Zn Nd Zn Nd Zn Nd Zn Nd Zn Nd Zn Nd Zn Nd Zn Nd Zn Nd Zn Nd Zn Nd Zn Nd Zn Nd Zn Nd Zn Nd Zn Nd Zn Nd Zn Mo Mo C C Mo Mo Mo Mo C C Mo Mo Mo Mo C C Mo Mo Mo Mo C C Mo Mo Mo Mo C C Mo Mo Mo Mo C C Mo Mo Mo Mo C C Mo Mo Mo Mo C C Mo Mo Mo Mo C C Mo Mo Mo Mo C C Mo Mo Mo Mo C C Mo Mo Mo Mo C C Mo Mo", "substrate_atoms": 40, "positions_from_the_learned_potential_A": [[-10.96, 5.15, 7.52], [-9.13, 2.57, 7.8], [-10.96, 2.58, 10.36], [-9.12, 0.0, 10.07], [-10.96, 0.0, 12.95], [-9.13, 2.58, 12.95], [-10.91, 2.59, 15.64], [-9.21, 5.13, 15.7], [-10.82, 0.36, 18.72], [-8.95, 3.06, 18.14], [-7.3, 5.15, 7.52], [-5.47, 2.57, 7.8], [-7.31, 2.58, 10.36], [-5.47, 0.0, 10.07], [-7.3, 0.0, 12.95], [-5.48, 2.58, 12.95], [-7.27, 2.62, 15.49], [-5.48, 5.15, 15.42], [-7.25, 0.56, 18.08], [-5.68, 2.9, 18.34], [-3.65, 5.15, 7.52], [-1.82, 2.57, 7.8], [-3.65, 2.58, 10.36], [-1.82, 0.0, 10.07], [-3.65, 0.0, 12.95], [-1.83, 2.58, 12.95], [-3.68, 2.53, 15.67], [-1.82, 5.12, 15.55], [-3.83, 5.04, 18.09], [-1.88, 2.48, 18.42], [-14.61, 5.15, 7.52], [-12.78, 2.57, 7.8], [-0.0, 2.58, 10.36], [-12.77, 0.0, 10.07], [0.0, 0.0, 12.95], [-12.78, 2.58, 12.95], [-0.05, 2.53, 15.7], [-12.69, 5.14, 15.87], [-0.04, 5.02, 18.51], [-12.73, 2.76, 18.14], [-2.31, 1.21, 30.69], [-4.26, 4.65, 30.69], [-3.28, 2.93, 30.88], [-0.85, 0.35, 29.43], [-2.09, 3.82, 29.33], [-4.46, 2.04, 29.32], [-4.49, 4.63, 27.91], [-2.08, 1.23, 27.91], [-0.85, 2.93, 27.87], [-3.28, 0.35, 26.39], [-4.51, 2.05, 26.39], [-2.05, 3.82, 26.39], [-2.06, 1.24, 24.91], [-4.51, 4.64, 24.89], [-3.3, 2.94, 24.92], [-0.83, 0.36, 23.46], [-2.07, 3.82, 23.43], [-4.49, 2.07, 23.37], [-4.51, 4.68, 21.95], [-2.06, 1.22, 22.01], [-0.82, 2.93, 21.92], [-3.2, 0.41, 20.45], [-4.29, 2.13, 20.48], [-2.23, 3.81, 20.65], [-7.17, 1.21, 30.69], [-9.13, 4.65, 30.69], [-8.15, 2.93, 30.88], [-5.71, 0.35, 29.43], [-6.96, 3.82, 29.33], [-9.33, 2.04, 29.32], [-9.35, 4.63, 27.91], [-6.95, 1.23, 27.91], [-5.72, 2.93, 27.87], [-8.15, 0.35, 26.39], [-9.38, 2.05, 26.39], [-6.92, 3.82, 26.39], [-6.92, 1.23, 24.9], [-9.36, 4.62, 24.93], [-8.13, 2.93, 24.92], [-5.73, 0.36, 23.42], [-6.95, 3.8, 23.36], [-9.35, 2.05, 23.43], [-9.35, 4.65, 22.02], [-6.93, 1.17, 21.91], [-5.71, 2.93, 21.83], [-8.29, 0.3, 20.39], [-9.18, 2.12, 20.6], [-7.14, 3.74, 20.49], [-12.04, 1.21, 30.69], [-14.0, 4.65, 30.69], [-13.02, 2.93, 30.88], [-10.58, 0.35, 29.43], [-11.83, 3.82, 29.33], [-14.2, 2.04, 29.32], [-14.22, 4.63, 27.91], [-11.82, 1.23, 27.91], [-10.59, 2.93, 27.87], [-13.02, 0.35, 26.39], [-14.25, 2.05, 26.39], [-11.79, 3.82, 26.39], [-11.78, 1.23, 24.93], [-14.25, 4.63, 24.93], [-13.02, 2.93, 24.94], [-10.58, 0.34, 23.47], [-11.8, 3.79, 23.43], [-14.21, 2.06, 23.41], [-14.22, 4.67, 22.0], [-11.82, 1.18, 22.02], [-10.59, 2.92, 21.92], [-12.98, 0.36, 20.43], [-14.06, 2.13, 20.52], [-12.04, 3.69, 20.6]], "relaxed_positions_A": [[-10.96, 5.15, 7.52], [-9.13, 2.57, 7.8], [-10.96, 2.58, 10.36], [-9.12, 0.0, 10.07], [-10.96, 0.0, 12.95], [-9.13, 2.58, 12.95], [-10.92, 2.6, 15.55], [-9.2, 5.14, 15.66], [-10.91, 0.31, 18.46], [-9.0, 3.0, 17.98], [-7.3, 5.15, 7.52], [-5.47, 2.57, 7.8], [-7.31, 2.58, 10.36], [-5.47, 0.0, 10.07], [-7.3, 0.0, 12.95], [-5.48, 2.58, 12.95], [-7.29, 2.66, 15.43], [-5.48, 5.13, 15.4], [-7.22, 0.52, 18.04], [-5.65, 2.9, 18.09], [-3.65, 5.15, 7.52], [-1.82, 2.57, 7.8], [-3.65, 2.58, 10.36], [-1.82, 0.0, 10.07], [-3.65, 0.0, 12.95], [-1.83, 2.58, 12.95], [-3.64, 2.51, 15.56], [-1.79, 5.07, 15.47], [-3.72, 5.03, 17.92], [-1.82, 2.39, 18.24], [-14.61, 5.15, 7.52], [-12.78, 2.57, 7.8], [-0.0, 2.58, 10.36], [-12.77, 0.0, 10.07], [0.0, 0.0, 12.95], [-12.78, 2.58, 12.95], [-0.02, 2.47, 15.58], [-12.72, 5.12, 15.73], [-0.04, 4.89, 18.27], [-12.77, 2.63, 17.95], [-2.39, 1.11, 30.51], [-4.35, 4.54, 30.51], [-3.37, 2.82, 30.69], [-0.93, 0.24, 29.25], [-2.18, 3.71, 29.14], [-4.55, 1.93, 29.13], [-4.57, 4.53, 27.72], [-2.16, 1.13, 27.73], [-0.93, 2.83, 27.69], [-3.37, 0.25, 26.21], [-4.6, 1.95, 26.2], [-2.13, 3.71, 26.21], [-2.15, 1.14, 24.71], [-4.58, 4.54, 24.7], [-3.38, 2.83, 24.72], [-0.92, 0.26, 23.26], [-2.14, 3.72, 23.23], [-4.57, 1.94, 23.18], [-4.65, 4.59, 21.68], [-2.15, 1.13, 21.78], [-0.9, 2.83, 21.7], [-3.33, 0.32, 20.26], [-4.39, 2.06, 20.27], [-2.31, 3.72, 20.43], [-7.26, 1.11, 30.51], [-9.22, 4.54, 30.51], [-8.24, 2.82, 30.69], [-5.8, 0.24, 29.25], [-7.05, 3.71, 29.14], [-9.42, 1.93, 29.13], [-9.44, 4.53, 27.72], [-7.03, 1.13, 27.73], [-5.8, 2.83, 27.69], [-8.24, 0.25, 26.21], [-9.47, 1.95, 26.2], [-7.0, 3.71, 26.21], [-7.02, 1.11, 24.71], [-9.45, 4.52, 24.72], [-8.22, 2.83, 24.73], [-5.81, 0.24, 23.24], [-7.04, 3.69, 23.18], [-9.45, 1.94, 23.23], [-9.44, 4.52, 21.8], [-6.98, 1.06, 21.69], [-5.8, 2.81, 21.64], [-8.36, 0.15, 20.19], [-9.24, 1.97, 20.41], [-7.23, 3.58, 20.25], [-12.13, 1.11, 30.51], [-14.09, 4.54, 30.51], [-13.11, 2.82, 30.69], [-10.67, 0.24, 29.25], [-11.92, 3.71, 29.14], [-14.29, 1.93, 29.13], [-14.31, 4.53, 27.72], [-11.9, 1.13, 27.73], [-10.67, 2.83, 27.69], [-13.11, 0.25, 26.21], [-14.34, 1.95, 26.2], [-11.87, 3.71, 26.21], [-11.88, 1.13, 24.73], [-14.33, 4.53, 24.73], [-13.11, 2.83, 24.74], [-10.68, 0.23, 23.27], [-11.91, 3.69, 23.2], [-14.3, 1.97, 23.2], [-14.34, 4.58, 21.74], [-11.9, 1.08, 21.78], [-10.68, 2.81, 21.68], [-13.06, 0.26, 20.16], [-14.17, 2.02, 20.27], [-12.15, 3.6, 20.4]], "largest_force_eV_per_A": 0.038}, "run_times": ["structure search with the learned potential PET-MAD and D3 (112 atoms): 151 s on 16 vCPUs (AMD EPYC).", "r²SCAN+rVV10 relaxation of a slab in our DFT code, 5 runs (40 to 112 atoms): 75 to 924 s each on 16 vCPUs (AMD EPYC, Intel Xeon).", "r²SCAN+rVV10 single point of a slab in our DFT code, 5 runs (40 to 112 atoms): 30 to 199 s each on 16 vCPUs (AMD EPYC, Intel Xeon)."]}